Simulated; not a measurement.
{"step": "Ta(CH3O)3(NH2)* → Ta(CH3O)3* + NH2*", "face": "ε-TaN(10-11)", "about": "Part of a network of reactions for the thermal atomic layer deposition of TaN on itself. The slab was cut from the crystal at rev-vdW-DF2's lattice (a = 5.210, c = 2.913 Å), and is 9.2 Å thick, with its lowest 58% of atoms held and N outermost. In rev-vdW-DF2 it had the lowest surface energy of 12 endings with the film's own formula, of 4 low-index faces that aren't polar, each in its smallest cell. In rev-vdW-DF2's tests of this slab with Cl, CO and an adatom, a finer k-mesh than the energies' moved an energy of adsorption by up to 0.02 eV (0.7%), a wider cell (where the site was the same) by 0.006 eV (0.3%), and more held layers by 0.03 eV (1.1%), where the percentages are of those energies' mean size. Vibrations are taken on a rigid slab, so by the reduced mass the stretch of a bond to one of its N, other than H's, can be a quarter or more too low. The film is taken to be this form of the crystal, though it may grow in another, or be amorphous.", "method": "Plane-wave PAW DFT in our DFT code. rev-vdW-DF2 made the structures and vibrations, from starts that learned potentials proposed, and r²SCAN+rVV10, optB88-vdW and RPBE are single points on those structures. optB88-vdW is close kin to rev-vdW-DF2, so their agreement shows little, and RPBE has no dispersion, so it binds large fragments too weakly. A star marks what is adsorbed. Each fragment is alone in its cell on a clean face, where a film that grows is crowded and rough. Energies are electronic, with no zero-point energy unless they say so. The slab is Ta48N48, with its lowest 56 atoms held, in a cell of 1.12 nm² by 27.5 Å, with a dipole correction. Its k-mesh is 2×2 shifted for structures and 3×3 shifted for energies, which are extrapolated from a Gaussian smearing of 0.2 eV. Each energy had a search for lower electronic states. rev-vdW-DF2's also tested for a magnet, and the other methods have spin only where it found one. Wavenumbers are with the slab held still, so by the reduced mass the stretch of a bond to one of its atoms is too low, by up to about half where that atom is much the lighter. Reactants and products are each at their lowest found, and apart, from runs that aren't among those timed here. Atoms count as bonded within 1.22 times the sum of their covalent radii plus 0.1 Å, and hollows of different stacking aren't told apart.", "search": "The learned potential PET-MAD began 18 scans and 40 guesses with the bonds half made, and refined the lowest, which it also tried at 24 other places. Another learned potential climbed from 32 copies of the lowest tops. DFT tried 2 of the lowest paths, and a lower one may exist. Moves between sites and conformers are taken to be faster than the step. One calculator jumped between all these structures, which is the likely cause of any warning on its trajectory's energy.", "known_errors": ["Against 15 barriers of small molecules on Ru, Rh, Ir and NiAl, derived from measurements (three are those of functionals that match molecular beams, one of them RPBE), the mean absolute error was 0.41 eV (46% of the mean size) in rev-vdW-DF2, 0.50 (55%) in r²SCAN+rVV10, 0.35 (39%) in optB88-vdW and 0.16 (18%) in RPBE. On average rev-vdW-DF2 put the 7 from the gas 0.56 eV (77%) too low, the 5 splittings on the surface 0.29 eV (31%) too low and the 3 recombinations 0.28 eV (22%) too high. In rev-vdW-DF2, 29 differences between them of over 0.2 eV (0.87 on average) were 58% off, and 86% had the right sign. So rev-vdW-DF2 missed our pass mark (0.2 eV and 25%, with differences under 50% off and 85% right in sign). RPBE met it. Trends between faces are barely tested. No measured case had a halogen, a precursor or a large ligand, or was on Mo or a silicide.", "In all 26 whole reactions that were checked against tabulated enthalpies (of metal halides, carbonyls and RuO₄), all four methods put the way from the gaseous precursor to the film too far uphill, by a mean 1.6 to 1.9 eV a molecule (47% to 57% of the mean size). Their spread doesn't show this error, and how it's shared among the steps is unknown.", "A random 162 steps were searched again on PET-MAD alone, about three times as hard and from another seed. In rev-vdW-DF2 its top was over 0.1 eV lower (about 14% of a typical barrier) in 24, and that much higher in 11. Only 10 of the lower ones were converged saddles that lead to the products, and those were at most 0.5 eV lower.", "As a test of the program alone, VASP made r²SCAN+rVV10 single points on the same structures for 1099 steps of smaller fragments without spin. Its barriers differed from our DFT code's by a mean 0.004 eV (0.6% of their mean size), and by at most 0.03."], "outcome": "The top is a saddle that was converged on DFT's forces, with a negative curvature along its mode. DFT relaxations from its two sides gave the structures before and after it. Those could stop at 0.05 eV/Å, so either may be a shelf and no true minimum.", "top_above_the_reactants_eV": {"rev-vdW-DF2": 0.86, "r²SCAN+rVV10": 0.89, "optB88-vdW": 0.85, "RPBE": 0.76, "range": "0.13 eV, 15% of their mean size (0.04 eV without RPBE)"}, "reaction_energy_eV": {"rev-vdW-DF2": -0.26, "r²SCAN+rVV10": -0.21, "optB88-vdW": -0.27, "RPBE": -0.29, "range": "0.08 eV, 31% of their mean size (0.06 eV without RPBE)", "signs": "agree"}, "rates": {"about": "By transition-state theory, at kT/h over the highest in free energy of the top and the two sides, with no tunnelling, diffusion or count of equivalent paths. Where two fragments meet, a constant is per site, and is to be multiplied by both coverages. The adsorbate's atoms vibrate harmonically on a rigid slab, with imaginary modes and those under 50 cm⁻¹ raised to that, which understates the entropy of what is loosely bound.", "°C": [200, 300, 400], "forward": {"rev-vdW-DF2_zero_point_change_to_the_top_eV": -0.09, "rev-vdW-DF2_prefactor_over_the_top_at_300_°C_per_s": "2.5e+14", "log10_rate_constant_per_s": {"rev-vdW-DF2": [6.1, 7.6, 8.7], "r²SCAN+rVV10": [5.7, 7.3, 8.5], "optB88-vdW": [6.2, 7.7, 8.8], "RPBE": [7.1, 8.5, 9.5], "range": [1.4, 1.2, 1.0], "range_without_RPBE": [0.5, 0.4, 0.3]}}, "backward": {"rev-vdW-DF2_zero_point_change_to_the_top_eV": -0.06, "rev-vdW-DF2_prefactor_over_the_top_at_300_°C_per_s": "5.7e+13", "log10_rate_constant_per_s": {"rev-vdW-DF2": [2.4, 4.4, 5.9], "r²SCAN+rVV10": [2.5, 4.6, 6.0], "optB88-vdW": [2.3, 4.4, 5.8], "RPBE": [3.1, 5.0, 6.4], "range": [0.8, 0.6, 0.6], "range_without_RPBE": [0.2, 0.2, 0.2]}}}, "in_rev-vdW-DF2": {"apart": {"Ta(CH3O)3(NH2)*": "Ta to 1 N and 4 Ta; O to 1 Ta (×2); N to 1 Ta", "Ta(CH3O)3*": "Ta to 1 N and 4 Ta; O to 1 Ta (×2)", "NH2*": "N to 2 Ta"}, "along_the_path": {"before": {"eV_against_the_top_on_the_structures_mesh": -0.31, "parting_Ta1–N17_Å": 2.29, "bonded": "Ta to 2 N and 4 Ta; O to 1 Ta (×2); N to 1 Ta"}, "top": {"eV_against_the_top_on_the_structures_mesh": 0.0, "parting_Ta1–N17_Å": 3.14, "bonded": "Ta to 2 N and 4 Ta; O to 1 Ta (×2); N to 1 Ta"}, "after": {"eV_against_the_top_on_the_structures_mesh": -0.56, "parting_Ta1–N17_Å": 3.92, "bonded": "Ta to 2 N and 4 Ta; O to 1 Ta (×2); N to 2 Ta"}}, "at_the_top": {"bonds_to_the_slab_Å": {"Ta1–N(s)": [2.15, 2.19], "Ta1–Ta(s)": [2.69, 3.21, 3.45, 3.61], "O11–Ta(s)": [2.12], "O16–Ta(s)": [2.33], "N17–Ta(s)": [2.05]}, "own_bonds_Å": {"Ta1–O6": 1.91, "C2–O6": 1.41, "Ta1–O11": 2.15, "C7–O11": 1.44, "Ta1–O16": 1.99, "C12–O16": 1.42}, "bader_charge_e": -0.21, "bader_charges_e": {"Ta1": 2.21, "C2": 0.54, "O6": -1.14, "C7": 0.46, "O11": -1.19, "C12": 0.49, "O16": -1.19, "N17": -1.23}, "work_function_eV": {"clean": 4.28, "with_it": 3.05}, "d_band_centre_of_the_bonded_atoms_when_clean_eV": 0.92, "largest_move_of_a_slab_atom_Å": 0.18, "wavenumbers_cm-1": "92i 22 45 55 69 72 85 96 100 143 145 154 164 166 174 190 213 244 287 316 387 424 451 499 544 546 570 992 1050 1088 1127 1128 1129 1137 1148 1153 1403 1412 1413 1418 1425 1432 1436 1441 1448 1484 2834 2891 2915 2939 2960 2975 2982 2992 3004 3386 3473", "structure_Å": "Ta1 0.00 0.00 1.11; C2 -1.89 -1.57 3.07; H3 -2.38 -1.21 3.98; H4 -1.46 -2.57 3.26; H5 -2.66 -1.66 2.27; O6 -0.88 -0.67 2.67; C7 2.52 -1.33 2.49; H8 2.91 -0.49 3.08; H9 1.73 -1.85 3.06; H10 3.33 -2.04 2.26; O11 1.97 -0.85 1.25; C12 1.01 2.72 2.47; H13 0.85 2.23 3.45; H14 2.04 3.12 2.42; H15 0.30 3.55 2.33; O16 0.84 1.77 1.43; N17 -2.46 1.89 1.59; H18 -3.13 1.23 2.01; H19 -2.14 2.53 2.31; Ta(s) -1.14 -0.21 -1.31; Ta(s) 0.80 -2.89 -0.90; Ta(s) 0.82 2.44 -0.80; N(s) 0.92 0.36 -0.84; Ta(s) 3.05 -0.24 -0.48; N(s) -0.62 -1.79 0.09; Ta(s) -2.35 2.39 -0.39"}}, "run_times": ["a search for a fragment's poses with the learned potential PET-MAD (115 atoms): 1,204 s on 16 vCPUs (Intel Xeon).", "a search for a step's saddles with the learned potential PET-MAD (115 atoms): 2,086 s on 16 vCPUs (AMD EPYC).", "rev-vdW-DF2 search for a saddle and its ends in our DFT code, with the learned potential PET-MAD choosing the steps (115 atoms): 1,334 s on 16 vCPUs (AMD EPYC).", "rev-vdW-DF2 relaxation of a slab in our DFT code (96 atoms): 72 s on 16 vCPUs (AMD EPYC).", "rev-vdW-DF2 single point on a slab in our DFT code, with a search for lower electronic states, 3 runs (96 to 115 atoms): 88 to 1,670 s each on 16 vCPUs (AMD EPYC, Intel Xeon).", "r²SCAN+rVV10 single point on a slab in our DFT code, with a search for lower electronic states, 2 runs (96 to 115 atoms): 280 to 513 s each on 16 vCPUs (AMD EPYC).", "optB88-vdW single point on a slab in our DFT code, with a search for lower electronic states, 2 runs (96 to 115 atoms): 127 to 162 s each on 16 vCPUs (Intel Xeon).", "RPBE single point on a slab in our DFT code, with a search for lower electronic states, 2 runs (96 to 115 atoms): 94 to 103 s each on 16 vCPUs (AMD EPYC, Intel Xeon).", "searches for saddles and their ends with a learned potential, and not DFT (115 atoms): 47 s on one shared H100.", "rev-vdW-DF2 force constants of an adsorbate by finite differences in our DFT code, 4 runs (115 atoms): 896 to 1,734 s each on 16 vCPUs (AMD EPYC, Intel Xeon)."]}